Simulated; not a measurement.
{"formula": "Sr2Bi2O5", "space_group": "Pnma", "property": "infrared spectrum", "method": {"name": "r²SCAN, from the harmonic vibrations at Γ and the Born charges", "program": "dft", "known_error": "In our tests of r²SCAN on 200 measured infrared and Raman lines of 41 crystals, half of the frequencies were within 1.6% and nine in ten within 7%, soft ones worst, but no intensity was compared with a measurement."}, "notes": ["By symmetry, the optical modes are 16Ag + 11B1g + 16B2g + 11B3g, seen in Raman spectra alone; 15B1u + 10B2u + 15B3u, seen in infrared spectra alone; and 11Au, seen in neither.", "The lines are at their harmonic, transverse frequencies. Stability away from Γ wasn't calculated. Only some are described one by one, mostly the strongest. Intensities are areas, averaged over directions and for a mole of the formula as it's written. A relative one has the largest as 100, and is null where symmetry forbids the line. Brackets give the direction of the field that is absorbed. Only the main shares of the kinetic energy are given. A line with no motion named may still stretch bonds.", "The values leave out spin–orbit coupling."], "caution": "The crystal's structure or ground state is in some doubt; see the notes after the results.", "structure": {"cell": {"a": 14.385, "b": 6.185, "c": 7.671}, "sites": [["Sr", "4c", 0.0533, 0.25, 0.1233], ["Sr", "4c", 0.0661, 0.25, 0.6267], ["Bi", "4c", 0.3089, 0.25, 0.369], ["Bi", "4c", 0.3161, 0.25, 0.8836], ["O", "4c", 0.258, 0.25, 0.6282], ["O", "8d", 0.0864, 0.5102, 0.3674], ["O", "8d", 0.0929, 0.511, 0.882]], "relaxed_in": "r²SCAN", "starting_structure": "a calculated one from the Materials Project"}, "values": {"infrared_active_lines": 40, "strongest_line_cm-1": 522, "its_intensity_km_per_mol": 1626, "total_intensity_km_per_mol": 5554, "highest_polar_longitudinal_frequency_cm-1": 668, "lines": [{"frequency_cm-1": 31, "symmetry": "B3u (∥ a)", "relative_intensity": 0, "raman_active": false, "kinetic_energy": "Bi 72%, Sr 19%", "motion": "shifts Bi₂O₅ groups"}, {"frequency_cm-1": 205, "symmetry": "B2u (∥ b)", "relative_intensity": 14, "raman_active": false, "kinetic_energy": "O 86%"}, {"frequency_cm-1": 253, "symmetry": "B1u (∥ c)", "relative_intensity": 30, "raman_active": false, "kinetic_energy": "O 83%, Sr 15%", "motion": "bends Bi₂O₅ groups"}, {"frequency_cm-1": 290, "symmetry": "B3u (∥ a)", "relative_intensity": 19, "raman_active": false, "kinetic_energy": "O 85%", "motion": "bends Bi₂O₅ groups"}, {"frequency_cm-1": 323, "symmetry": "B3u (∥ a)", "relative_intensity": 20, "raman_active": false, "kinetic_energy": "O 93%", "motion": "bends Bi₂O₅ groups"}, {"frequency_cm-1": 522, "symmetry": "B2u (∥ b)", "relative_intensity": 100, "raman_active": false, "kinetic_energy": "O 93%", "motion": "stretches Bi–O antisymmetrically"}, {"frequency_cm-1": 525, "symmetry": "B1u (∥ c)", "relative_intensity": 66, "raman_active": false, "kinetic_energy": "O 94%", "motion": "stretches Bi–O antisymmetrically"}, {"frequency_cm-1": 616, "symmetry": "B1u (∥ c)", "relative_intensity": 16, "raman_active": false, "kinetic_energy": "O 96%", "motion": "stretches Bi–O"}, {"frequency_cm-1": 623, "symmetry": "B3u (∥ a)", "relative_intensity": 36, "raman_active": false, "kinetic_energy": "O 96%", "motion": "stretches Bi–O symmetrically"}, {"frequency_cm-1": 665, "symmetry": "B2g", "relative_intensity": null, "raman_active": true, "kinetic_energy": "O 95%", "motion": "stretches Bi–O symmetrically"}], "all_absorbing_lines_cm-1": [31, 50, 56, 66, 82, 87, 89, 104, 123, 124, 128, 133, 146, 150, 159, 170, 179, 181, 184, 205, 224, 251, 253, 270, 277, 290, 311, 323, 346, 362, 372, 393, 522, 525, 535, 550, 616, 623, 634, 654], "their_relative_intensities": [0, 0, 0, 0, 0, 0, 1, 2, 0, 0, 0, 0, 3, 1, 8, 0, 12, 0, 0, 14, 0, 0, 30, 1, 1, 19, 1, 20, 9, 0, 0, 0, 100, 66, 0, 0, 16, 36, 0, 0]}, "ground_state": {"method": "r²SCAN", "program": "dft", "energy_above_hull_meV_per_atom": 0, "magnetic_order": "none"}, "notes_on_the_results": {"notes": ["The Born charges, as means over directions and each element's atoms, are 2.58 for Sr, 2.68 for Bi and −2.10 for O.", "The remaining notes are on the crystal's structure and ground state.", "Learned potentials relaxed some other structures of this formula and put them higher, and DFT didn't calculate them, so one may still be lower.", "Without spin–orbit coupling, a wide gap in r²SCAN of an oxide of Bi is typically within about 10% of the measured edge of absorption."]}, "run_times": {"this_property": ["r²SCAN DFPT Γ-point phonons, permittivity and Born charges with their ground state (36 atoms, 24 k-points, 192-point k-mesh for the field's response in a reduced basis): 44 min on 16 vCPUs (Intel Xeon)."]}}